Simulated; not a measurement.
{"formula": "Rb3Nb2AsSe11", "space_group": "Cc", "property": "an insulator's quasiparticle gap, as photoemission measures it", "method": {"name": "G₀W₀, starting from the crystal as relaxed in r²SCAN+rVV10", "program": "dft", "settings": {"start": "PBE"}, "as_run": ["G₀W₀ from PBE, by the DFT code, on the structure that r²SCAN+rVV10 relaxed in the DFT code, with the screening's full dependence on frequency and without spin–orbit coupling or phonons."], "by_quantity": ["band gap, least direct gap: G₀W₀ from PBE"], "in_general": "One step of many-body perturbation theory corrects a starting functional's band edges for screened exchange and correlation. Excitons, phonons and spin–orbit coupling, which usually lower absorption edges, are left out. Started from r²SCAN it averaged 0.1 eV above 24 simple solids' measured gaps, and started from HSE06 0.3, scattering by 0.2. From r²SCAN, shallow filled d levels left gaps too narrow, by 1.4 eV in CuCl and 0.5 in ZnO, probably partly because our basis is incomplete. The DFT code calculates the quasiparticle levels. Our own scripts extrapolate them in plane waves and k-points, interpolate the corrections onto the crystal's denser bands, and for heavy atoms may estimate spin–orbit coupling from its effect in r²SCAN.", "caveats": ["One step of GW depends on its start. From PBE it usually leaves gaps too narrow, most with shallow filled d levels, or where it more than doubles PBE's gap."]}, "notes": ["G₀W₀ from PBE, by the DFT code, on the structure that r²SCAN+rVV10 relaxed in the DFT code, with the screening's full dependence on frequency and without spin–orbit coupling or phonons."], "structure": {"cell": {"a": 15.099, "b": 13.216, "c": 10.045, "beta": 99.97}, "sites": [["Rb", "4a", 0, 0.0676, 0], ["Rb", "4a", 0.1114, 0.4211, 0.7562], ["Rb", "4a", 0.2482, 0.0783, 0.6703], ["Nb", "4a", 0.1993, 0.2283, 0.2735], ["Nb", "4a", 0.3822, 0.2957, 0.0871], ["As", "4a", 0.4641, 0.1577, 0.8219], ["Se", "4a", 0.0334, 0.168, 0.6738], ["Se", "4a", 0.0882, 0.3101, 0.0775], ["Se", "4a", 0.1176, 0.343, 0.4311], ["Se", "4a", 0.1298, 0.0792, 0.3315], ["Se", "4a", 0.2028, 0.2056, 0.0145], ["Se", "4a", 0.296, 0.4635, 0.0263], ["Se", "4a", 0.3052, 0.4059, 0.2493], ["Se", "4a", 0.3307, 0.2514, 0.4792], ["Se", "4a", 0.3679, 0.1613, 0.2927], ["Se", "4a", 0.3948, 0.3198, 0.8294], ["Se", "4a", 0.3943, 0.1, 0.0102]], "relaxed_in": "r²SCAN+rVV10", "starting_structure": "a measured one from the Crystallography Open Database"}, "values": {"band_gap_by_G₀W₀_from_PBE_in_eV": 2.15, "least_direct_gap_by_G₀W₀_from_PBE_in_eV": 2.21, "excess_of_the_least_direct_gap_over_the_band_gap_by_G₀W₀_from_PBE_in_eV": 0.06}, "notes_on_the_results": {"notes": ["Band gap by G₀W₀: 2.15 eV, indirect, from Γ to the zone-boundary point k = (1, 0, −0.5). The least direct gap is 2.21 eV, at a point near k = (0.67, 0, 0.42). Other k-points, in another valley or along a flat band, lie so near an edge in energy that whether the gap is direct is too close to tell. Taken at face value, the valence band is about as high at a point near k = (0.29, 0.03, 0.32) as at Γ. Here k is in the reciprocal axes of the conventional cell.", "In PBE, G₀W₀'s two edge states lie 1.23 eV apart. With bare exact exchange in place of PBE's exchange and correlation they would lie 7.2 eV apart, so screening takes back 5.0 eV. The quasiparticles' weights Z are 0.73 at the top and 0.74 at the bottom.", "Convergence: 8 k-points, with the screening and the empty bands cut off at 100 eV, give an unconverged 2.13 eV. Extrapolating the mesh, from 2 and 8 points, changes that by +0.01 eV. Extrapolating the basis, by runs with harder PAW files and cutoffs of up to 260 eV on a coarser mesh, and by a remainder that is fitted to higher cutoffs in small cells, changes it by +0.01 eV. The numerical error is about ±0.07 eV, mostly from the basis.", "Spin–orbit coupling narrows r²SCAN's gap by 0.02 eV."], "on_the_method": {"caveats": ["The numerical error is about ±0.07 eV, mostly from the basis."], "uncertainty_of_the_calculation": {"band gap": "0.07 eV"}}}, "run_times": {"this_calculation": ["G₀W₀@PBE quasiparticle energies with their ground state, 3 runs (34 atoms): from 2.2 min (1 k-point, 2,485 bands, 100 eV screening cutoff) to 9.0 min (1 k-point, 2,656 bands, 105 eV screening cutoff) on 16 vCPUs (AMD EPYC), summing to 19 min.", "G₀W₀@PBE quasiparticle energies with their ground state, 3 runs (34 atoms): from 7.6 min (1 k-point, 4,994 bands, 165 eV screening cutoff) to 48 min (2×2×2 k-mesh, 2,485 bands, 100 eV screening cutoff) on 60 vCPUs (AMD EPYC), summing to 1.7 h.", "r²SCAN single point (34 atoms, 12 k-points): 32 s on 4 vCPUs (AMD EPYC).", "r²SCAN single point (34 atoms, 45 k-points): 43 s on 16 vCPUs (AMD EPYC).", "r²SCAN single point with band energies, 4 runs (34 atoms, 12 k-points): from 21 s (bands at 4 k-points) to 2.5 min (bands at 47 k-points) on 16 vCPUs, summing to 6.6 min.", "r²SCAN+SOC single point with band energies (34 atoms, 12 k-points, with a search for the band edges over many further k-points): 90 s on 16 vCPUs (AMD EPYC).", "Together these used 110 vCPU-hours."]}}